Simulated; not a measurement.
{"formula": "ZnSc4N3", "space_group": "P6_3/mmc", "property": "a calculation that gave no result", "of": {"calculation": "small strains"}, "method": {"name": "small strains, for the crystal as relaxed in r²SCAN", "program": "The DFT code for the ground state"}, "caution": "The crystal's structure or ground state is in some doubt; see the notes after the results.", "structure": {"cell": {"a": 3.19, "c": 24.659}, "sites": [["Zn", "2c", "1/3", "2/3", 0.25], ["Sc", "4e", 0, 0, 0.1547], ["Sc", "4f", "1/3", "2/3", 0.0514], ["N", "2a", 0, 0, 0], ["N", "4f", "1/3", "2/3", 0.6071]], "relaxed_in": "r²SCAN", "starting_structure": "a calculated one from the Open Quantum Materials Database"}, "ground_state": {"method": "r²SCAN", "program": "dft", "energy_above_hull_meV_per_atom": 68, "magnetic_order": "ferromagnetic", "kind_of_order_is_decided_in_this_method": false}, "notes_on_the_results": {"notes": ["A strained cell's electrons did not reach self-consistency.", "The remaining notes are on the crystal's structure and ground state.", "DFT often gives a metal weak moments that the real one lacks, so this one's may not be real."]}, "run_times": {"this_calculation": ["r²SCAN relaxation in a fixed cell for the elastic constants, 2 runs (16 atoms, 1,323 k-points, spin-polarised, 7 steps): 3.0 to 3.6 min each on 16 vCPUs (AMD EPYC).", "r²SCAN relaxation in a fixed cell for the elastic constants, with its SCF unconverged, 6 runs (16 atoms, 1,323 k-points, spin-polarised, 1 step): 3.0 to 34 min each on 16 vCPUs (AMD EPYC), summing to 1.8 h.", "r²SCAN relaxation in a fixed cell for the elastic constants, unconverged (16 atoms, 1,323 k-points, spin-polarised, 28 steps): 12 min on 16 vCPUs (AMD EPYC).", "r²SCAN single point for the elastic constants (16 atoms, 1,323 k-points, spin-polarised): 3.0 min on 16 vCPUs (AMD EPYC).", "Together these used 35 vCPU-hours."]}}